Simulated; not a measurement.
{"formula": "CdS", "space_group": "P6_3mc", "property": "the optical frequencies, with the atoms that move in each", "method": {"name": "lattice dynamics at Γ, starting from the crystal as relaxed in LDA", "program": "our DFT code", "run_in": "LDA", "as_run": ["Our DFT code calculated the vibrations at Γ by perturbation theory in LDA, for the relaxed crystal."], "in_general": "The harmonic frequencies at the zone centre of the primitive cell are calculated in the ground state's own method and magnetic order, for a metal or an insulator. They leave out the longitudinal shift, anharmonicity and the rest of the zone, so they can't show that a crystal is stable. Against 15 or more crystals' measurements, r²SCAN's and HSE06's highest frequency was typically 2 or 3% off, more if soft. Our DFT code gives the force constants, or VASP the forces on displaced atoms, from which our own scripts take them. The scripts impose the crystal's symmetry and the acoustic sum rule, and find the modes."}, "notes": ["Our DFT code calculated the vibrations at Γ by perturbation theory in LDA, for the relaxed crystal."], "values": {"lowest_optical_vibration_at_Γ_in_cm⁻¹": 42, "highest_vibration_at_Γ_without_the_longitudinal_shift_in_cm⁻¹": 307}, "structure": {"cell": {"a": 4.075, "c": 6.636}, "sites": [["Cd", "2b", "1/3", "2/3", 0], ["S", "2b", "1/3", "2/3", 0.3761]], "relaxed_in": "LDA", "starting_structure": "a measured one from the Crystallography Open Database"}, "notes_on_the_results": {"notes": ["Optical vibrations at Γ in cm⁻¹, each with the element that has the largest share of its kinetic energy: 42 (×2, 83% Cd), 137 (97% Cd), 241 (78% S), 248 (×2, 78% S), 261 (×2, 83% S), 307 (97% S). In a polar crystal these are the transverse frequencies.", "Each element's frequency in cm⁻¹, if one of its atoms moved in every primitive cell, all in step, with the other atoms held, as a root mean square over sites and directions: Cd 121 and S 240. The root mean square of all the frequencies at Γ, with the three acoustic ones as zero, is 190 cm⁻¹."]}, "run_times": {"this_calculation": ["Our DFT code, LDA DFPT Γ-point phonons with their ground state (4 atoms, 320 k-points): 27 s on 4 vCPUs (Intel Xeon).", "Our DFT code, LDA DFPT Γ-point phonons with their ground state (4 atoms, 1,152 k-points): 21 s on 16 vCPUs (Intel Xeon).", "Together these used 7.4 vCPU-minutes."]}}